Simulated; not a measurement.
{"formula": "Sr4Y2Cu4Fe2O15", "space_group": "Fmmm", "property": "orbital make-up of the electronic states", "method": {"name": "r²SCAN+U (U = 3 eV on Cu and 2.5 eV on Fe), with Löwdin's projections of the states", "program": "our DFT code", "known_error": "In our tests on eleven compounds of Cr to Ni, VASP's U, which acts on other orbitals than our DFT code's, gave the d states 1 to 9 points more of the valence edge, in one made the lowest empty state another band's, and moved the d states' centre up by up to 0.4 eV and the anion's p down by up to 0.6 in the five where those were compared, while another choice of orbitals often changes a share by 10 to 60% of itself."}, "notes": ["Our DFT code projects the states on free atoms' orbitals, made orthogonal by Löwdin's method, and our own script averages over energy, so counts and shares are approximate.", "A shell's centre is the mean energy of the middle 80% of its filled states, over all its element's atoms, and its marks are the means around their 10% and 90% points. Its count includes its share of the bonds, so a formally empty shell has one too.", "What a shell has below the lowest energy that is counted, as in the 2s bands of N, O and F, is left out, so its count can be short.", "Energies are from the valence-band top, and states are counted down to −12 eV. A shell may have gaps between its marks, so its centre is a mean and needn't be a level. Weight in a distant band can pull a mark far out, and the centre too.", "The U lowers the filled states of the shell that it acts on and raises the empty ones, so these figures depend on its size.", "The shares of the highest filled and the lowest empty state are means over any states that are degenerate with them. Those within 0.3 eV can differ, since a flatter band nearby can outweigh that state.", "The rest of the states lies in shells that aren't named, such as most elements' outer s, or in no orbital, as between the atoms. Most metals' empty p shells aren't projected on, so their neighbours' counts and shares take in part of that weight.", "The empty d shell of Sr is projected on for the shares, and not for the counts.", "The d shells of Sr and Y are wide enough to take in part of the neighbours' states, so their weight in the filled states can be too high.", "The remaining notes are on the crystal's structure and ground state.", "In our tests on ten oxides and oxychlorides of divalent Cu, the gap in r²SCAN with a U missed measured ones by 0.4 eV on average, and was from 1.0 too narrow to 0.4 too wide.", "r²SCAN+U can choose the wrong magnetic order, or give one to a crystal that really has none.", "Where Cu is beyond divalent, the gap and the moments can be false: r²SCAN with a U gave both to LaCuO₃, whose films are paramagnetic metals (Wang et al., arXiv:2504.07369, 2025)."], "caution": "The crystal's structure or ground state is in some doubt; see the notes after the results.", "structure": {"cell": {"a": 7.678, "b": 7.689, "c": 22.351}, "sites": [["Sr", "16m", 0, 0.2422, 0.0925], ["Y", "8c", 0, 0.25, 0.25], ["Cu", "16n", 0.2479, 0, 0.3232], ["Fe", "8g", 0.2421, 0, 0], ["O", "4a", 0, 0, 0], ["O", "8e", 0.25, 0.25, 0], ["O", "8i", 0, 0, 0.18], ["O", "8i", 0, 0, 0.309], ["O", "16j", 0.25, 0.25, 0.1857], ["O", "16n", 0.2143, 0, 0.4206]], "relaxed_in": "r²SCAN+U (U = 3 eV on Cu and 2.5 eV on Fe)", "starting_structure": "a calculated one from the Materials Project"}, "values": {"filled_shells": {"Y 4d": {"electrons_per_atom": 1.2, "centre_eV": -3.33, "lower_mark_eV": -5.6, "upper_mark_eV": -1.5}, "Cu 3d": {"electrons_per_atom": 9.2, "centre_eV": -3.75, "lower_mark_eV": -5.6, "upper_mark_eV": -1.4}, "Fe 3d": {"electrons_per_atom": 5.7, "centre_eV": -5.68, "lower_mark_eV": -7.0, "upper_mark_eV": -2.0}, "O 2p": {"electrons_per_atom": 5.1, "centre_eV": -2.78, "lower_mark_eV": -5.6, "upper_mark_eV": -1.0}}, "shares_within_0.3_eV_of_the_valence_band_top_percent": {"O 2p": 69, "Cu 3d": 25, "Fe 3d": 1, "Y 4d": 1, "the rest": 4}, "shares_within_0.3_eV_of_the_conduction_band_bottom_percent": {"O 2p": 47, "Fe 3d": 36, "Cu 3d": 5, "Sr 4d": 1, "the rest": 10}, "shares_of_the_highest_filled_state_percent": {"O 2p": 72, "Cu 3d": 23, "Y 4d": 1, "the rest": 3}, "shares_of_the_lowest_empty_state_percent": {"O 2p": 46, "Fe 3d": 35, "Cu 3d": 3, "Sr 4d": 2, "Y 4d": 1, "the rest": 14}}, "ground_state": {"method": "r²SCAN+U", "program": "our DFT code", "energy_above_hull_meV_per_atom": 36, "magnetic_order": "antiferromagnetic"}, "notes_on_the_results": {"notes": ["The remaining notes are on the crystal's structure and ground state.", "The electrons with a U may settle in several states, and this is the lowest that a search found in this cell."]}, "run_times": {"this_property": ["Our DFT code, r²SCAN+U single point with density of states, 2 runs (27 atoms, 6×6×6 k-mesh, 11×11×11 k-mesh for the density of states, spin-polarised): 9.8 to 12 min each on 16 vCPUs (AMD EPYC).", "Of these, the runs added for the analysis of the shells (methods run: r²SCAN+U) used 3.2 vCPU-hours.", "Of these, the runs added for the analysis of the band edges (methods run: r²SCAN+U) used 2.6 vCPU-hours.", "A calculation may also rest on runs that weren't added for it."]}}